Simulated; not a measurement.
{"formula": "HfVB4", "space_group": "P6/mmm", "property": "optical response and colour of a metal", "method": {"name": "r²SCAN", "program": "dft", "known_error": "In our tests on 21 metals, its reflectance near 633 nm missed the measured one by 4 percentage points in the median, but by 19 to 28 in copper, TiN and AuAl₂, and in an earlier test by 38 in VN."}, "notes": ["The spectrum is that of independent particles, without local fields or spin–orbit coupling. The free electrons' damping isn't calculated, but taken as 0.1 eV. The transitions between bands are smeared by 0.1 eV, and their lifetimes, which would smooth peaks and dips, are left out.", "A reflectance is a flat surface's at normal incidence, and the colour is that of its mirror reflection in daylight. They and ε are means over polarisations. The film is free-standing and has that mean ε, and the sunlight is AM1.5G. The sphere is far smaller than the wavelength, and a value for a range is a mean over photon energy.", "The lowest plasmon is taken as the first energy at which ε₁ rises through zero with an ε₂ under 2, or under 5 if that zero is sharp. The strongest peak of energy loss can lie far higher. Over 8 eV ε₁ often grazes zero, so the plasmon can be many eV wide, and another zero could have counted. Its energy hasn't been tested against measurement."], "caution": "The crystal's structure or ground state is in some doubt; see the notes after the results.", "structure": {"cell": {"a": 3.065, "c": 6.5}, "sites": [["Hf", "1a", 0, 0, 0], ["V", "1b", 0, 0, 0.5], ["B", "4h", "1/3", "2/3", 0.2692]], "relaxed_in": "r²SCAN", "starting_structure": "a calculated one, made by putting other elements into a structure from the Materials Project or the Crystallography Open Database and relaxing it with the learned potential PET-OMat"}, "values": {"unscreened_plasma_energy_of_free_electrons_eV": 5.8, "least_unscreened_plasma_energy_over_polarisations_eV": 5.07, "polarisation_of_plasmon_and_onset": "across c", "lowest_plasmon_eV": 23.41, "interband_onset_eV": null, "reflectance_percent": {"450 nm": 46, "550 nm": 47, "633 nm": 55, "650 nm": 57}, "permittivity_at_633_nm": {"ε1": -4.3, "ε2": 16}, "interband_ε2": {"0.5 eV": 15, "0.75 eV": 19, "1 eV": 28, "1.25 eV": 34, "1.5 eV": 32, "2 eV": 15, "3 eV": 13, "5 eV": 8.6}, "plasmonic_quality_−ε1/ε2_at_633_nm": 0.28, "colour_CIELAB": {"L*": 75, "a*": 3, "b*": 3, "C*": 5}, "sunlight_absorbed_by_an_opaque_piece_percent": 41, "daylight_through_a_10_nm_film_percent": 30, "width_of_hyperbolic_range_eV": 0.0, "absorption_of_a_small_sphere_in_water_um2_per_um3": {"400 to 700 nm": 17, "700 to 1350 nm": 4.9}, "mean_interband_ε2_from_800_to_2500_nm": 27}, "ground_state": {"method": "r²SCAN", "program": "dft", "energy_above_hull_meV_per_atom": 41, "magnetic_order": "none"}, "notes_on_the_results": {"notes": ["The free electrons' plasma energy is 5.80 eV (6.1 across c and 5.1 along c). The plasmon is given for light polarised across c, where the crystal conducts best. That polarisation's ε₁ first rises through zero at 2.13 eV, but with an ε₂ of 13 that is too damped to count as a plasmon. The lowest zero that is sharp, or has little loss, is the plasmon at 23.41 eV.", "Up to 8 eV, the mean ε₂ of the transitions between bands has local peaks of 36 at 1.4 eV, 11 at 5.8 eV and 8.5 at 7.5 eV. For light polarised across c, the ε₂ of the transitions between bands is already over 1 at 0.3 eV, the lowest energy that is looked at, so no onset is given. A clear window, in which it stays under 1 just above the plasmon, is looked for only where the plasmon lies under 5 eV.", "At 633 nm, by axis, ε is −2.6 + 13i across c and −7.9 + 20i along c. Depending on the polarisation, it reflects 51% across c and 62% along c, a contrast of 11 points.", "The absorption of a small sphere of it in water has no strong, clear peak between 0.5 and 5 eV, but rises to 45 μm² per μm³ by 5 eV. The sphere's plasmon needs ε₁ near −3.5 and a small ε₂.", "From 2.13 eV to 3.15 eV, ε₁ is negative for one polarisation and positive for another, and that is the widest of several such stretches. But to count as hyperbolic it has to be larger in size than ε₂ in both, and no such range is 0.05 eV wide. Within that stretch it comes nearest at 2.25 eV, where ε is 1.3 + 13i across c and −1.9 + 17i along c.", "The remaining notes are on the crystal's structure and ground state.", "Learned potentials relaxed some other structures of this formula and put them higher, and DFT didn't calculate them, so one may still be lower."]}, "run_times": {"this_property": ["r²SCAN single point with independent-particle optics (6 atoms, 1,372 k-points, 58 bands, k·p interpolation between the k-points): 18 s on 4 vCPUs (AMD EPYC)."]}}